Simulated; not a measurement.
{"molecule": "Rh(EtCp)(CO)", "what": "How carbonyl(ethylcyclopentadienyl)rhodium ionises, takes up an electron and breaks into ions, in the gas", "formula": "C8H9ORh", "ligands": {"EtCp": "ethylcyclopentadienyl", "CO": "carbonyl"}, "about": "Each species is calculated as one molecule in vacuum, in its lowest form found. Molecules are chosen to fill series, and some have never been made.", "series": ["The ions of M(EtCp)(CO), in the gas", "The ions of Rh(CO)X, in the gas", "The ions of Rh(EtCp)L (L neutral), in the gas", "The ions of Rh(EtCp)(CO)ₙ, in the gas", "Ions by the loss of EtCp from M(EtCp)(CO), in the gas", "Ions by the loss of X from Rh(CO)X, in the gas", "Ions by the loss of EtCp from Rh(EtCp)L (L neutral), in the gas", "Ions by the loss of EtCp from Rh(EtCp)(CO)ₙ, in the gas", "Ions by the loss of CO from M(EtCp)(CO), in the gas", "Ions by the loss of CO from Rh(CO)X, in the gas", "Ions by the loss of L from Rh(EtCp)L (L neutral), in the gas"], "method": {"program": "PySCF 2.15.1, with density fitting. Our own code converges most of its orbitals, by direct minimisation, moves the atoms, and does some of its sums in a faster order.", "structures": "Relaxed in ωB97X-D3(BJ) and def2-TZVP (def2-SVP on C and H past 12 atoms), with core potentials beyond Kr, and with diffuse s and p functions for an anion. Differences of its forces gave the harmonic vibrations. Hirshfeld's charges and spins rest on spherical, spin-restricted Hartree–Fock atoms in their ground configurations, with fractional fillings.", "search": "A neutral's shapes, conformers and spins were searched with the learned potential OrbMol-v2, and then with DFT. Each ion was relaxed in its likely spins, first in def2-SVP, from the neutral's structure, from forms that the potential proposed and, with up to 8 atoms, from stretched and bent ones. It's the lowest form that any start reached, even if its bonds changed. Other isomers weren't searched for, and may lie lower.", "energies": "Differences of single points on those structures, with all electrons and scalar relativity (X2C), in x2c-TZVPPall with diffuse s, p and d functions (on H, x2c-TZVPall with a diffuse s). Each electronic state is the lowest found in ωB97X-D3(BJ), and the other methods start from it. Open shells are unrestricted, and so is a singlet where that was found to lower it. The main method is ωB97M-V, whose VV10 term is added after convergence, and B2GP-PLYP is a double hybrid. Each species has the spin that is lowest in ωB97M-V, unless all three other functionals put another lower. PBE0, and r²SCAN more so, tend to spread a hole or an extra electron too widely, which makes such ions too stable. An anion counts only if it holds its electron, in ωB97M-V and at its own structure, since the energy of one that doesn't depends on the basis.", "shared_terms": "Every method's value includes the same spin–orbit shift, from two-component X2C with Boettger's screening, in a split-valence basis, with 30% exact and 70% non-collinear Slater exchange, whose spin part is scaled where a transition metal's spin would otherwise change. In tests that scaling itself lowered a state by up to 0.14 eV (2% of an ionisation energy), and which states had it isn't recorded. The shift can also miss much of a degenerate level's lowering, which matters most in small radicals of heavy metals. Adiabatic values and thresholds are for 0 K, with the same unscaled zero-point energies. Vertical ones have none. An affinity is positive where the anion lies below the neutral.", "neutrals_whose_search_was_refined_in_PBE0-D3(BJ)_in_dft": ["Rh(EtCp)(CO)", "EtCp", "Rh(EtCp)", "CO"]}, "checks_against_measurements": ["On 24 measured vertical ionisation energies of transition metals' compounds (d⁰ and d¹⁰ halides and oxides, metallocenes and two carbonyls), ωB97M-V is off by a mean of 0.22 eV (2.3%), which passes the limit of 5% that was set beforehand, as do its trends. It had no case like this one, so this counts as unchecked.", "On 23 measured adiabatic ionisation energies of transition metals' compounds (small oxides, carbonyls, Cp compounds and three monofluorides), ωB97M-V is off by a mean of 0.22 eV (2.9%), which passes the limit of 5% that was set beforehand, as do its trends. It had no case like this one, so this counts as unchecked.", "On 36 measured adiabatic electron affinities of transition metals' compounds (mostly oxides and carbonyls, with only two halides), ωB97M-V is off by a mean of 0.20 eV (9.8%), which passes the limit of 12% that was set beforehand, as do its trends. It had no case like this one, so this counts as unchecked.", "On 14 measured vertical detachment energies (two thirds of them of metal halides' closed-shell anions), ωB97M-V is off by a mean of 0.13 eV (2.7%), but that is too few to judge. It gave no value for 1 more. Its mean signed error is -2.0%, and its largest is 0.22 eV. Its differences between related molecules are 17% off, and 5 of the 5 that are clearly not zero have the right sign. The other methods' mean errors are PBE0-D3(BJ) 11.1% on 14, r²SCAN-D4 15.0% on 14, B2GP-PLYP-D3(BJ) 5.4% on 14, CCSD(T) 1.2% on 14.", "On 16 measured thresholds of dissociative ionisation (of halomethanes, three hydrides and three carbonyls), ωB97M-V is off by a mean of 0.25 eV (2.1%), which passes the limit of 3% that was set beforehand, as do its trends. It had no case like this one, so this counts as unchecked.", "Vertical affinities and the other thresholds have no check of their own."], "check_of_the_search": "120 of these molecules, of up to 25 atoms, were drawn at random and calculated again from other starts, with twice the search. Of 63 main-group ones, 59 kept their ionisation energies and adiabatic affinity within 0.05 eV (about 0.5% of an ionisation energy), and in 1 a value changed by over 0.2 eV or only one search found the ion. Of 57 with a transition metal, 54 kept their ionisation energies and adiabatic affinity within 0.05 eV (about 0.5% of an ionisation energy), and in none a value changed by over 0.2 eV or only one search found the ion.", "check_in_a_second_code": "Psi4 1.11 repeated ωB97M-V's single points for 56 small molecules drawn at random, from its own first guess and with no search for the electronic state. Of 99 adiabatic ionisation energies and affinities, 88 agree within 0.02 eV (about 0.2% of an ionisation energy, or 1% of an affinity), and 9 differ by over 0.1 eV. In 8 of those Psi4's total energies are the higher, as they would be if it stopped in a higher state. The median difference is 0.3 meV. ", "doubts": ["Some of these results are doubtful; see the notes after them."], "ionisation": {"vertical_ionisation_energy": {"eV": {"ωB97M-V": 6.78, "PBE0-D3(BJ)": 6.71, "r²SCAN-D4": 6.68, "B2GP-PLYP-D3(BJ)": 6.85}, "agreement": "They agree on its sign, and span 0.17 eV (3% of ωB97M-V's).", "of_which_eV": {"spin–orbit": 0.0}}, "adiabatic_ionisation_energy": {"eV": {"ωB97M-V": 6.54, "PBE0-D3(BJ)": 6.55, "r²SCAN-D4": 6.59, "B2GP-PLYP-D3(BJ)": 6.71}, "agreement": "They agree on its sign, and span 0.17 eV (3% of ωB97M-V's).", "of_which_eV": {"zero-point": 0.03, "spin–orbit": 0.0}}, "the_ion's_relaxation_from_the_neutral's_structure_in_ωB97M-V_eV": -0.27, "the_orbital_that_is_emptied_in_ωB97M-V": {"percent_on": {"Rh 4d": 50, "C 2p": 43, "O 2p": 4}, "rms_radius_Å": 1.8, "without_that_electron_it_is_a": "doublet"}}, "attachment": {"vertical_electron_affinity": {"eV": {"ωB97M-V": 1.01, "PBE0-D3(BJ)": 1.08, "r²SCAN-D4": 1.21, "B2GP-PLYP-D3(BJ)": 1.26}, "agreement": "They agree on its sign, and span 0.25 eV (25% of ωB97M-V's).", "of_which_eV": {"spin–orbit": -0.01}}, "adiabatic_electron_affinity": {"eV": {"ωB97M-V": 1.39, "PBE0-D3(BJ)": 1.45, "r²SCAN-D4": 1.58, "B2GP-PLYP-D3(BJ)": 1.55}, "agreement": "They agree on its sign, and span 0.19 eV (14% of ωB97M-V's).", "of_which_eV": {"zero-point": 0.05, "spin–orbit": 0.0}}, "anion's_vertical_detachment_energy": {"eV": {"ωB97M-V": 1.8, "PBE0-D3(BJ)": 1.77, "r²SCAN-D4": 1.82, "B2GP-PLYP-D3(BJ)": 2.11}, "agreement": "They agree on its sign, and span 0.34 eV (19% of ωB97M-V's)."}, "the_ion's_relaxation_from_the_neutral's_structure_in_ωB97M-V_eV": -0.33, "the_extra_electron's_orbital_in_the_relaxed_anion_in_ωB97M-V": {"percent_on": {"Rh 4d": 44, "C 2p": 30, "Rh 5s": 17}, "rms_radius_Å": 1.9, "note": "One of the two states is a broken-symmetry singlet, which can make this orbital too local.", "without_that_electron_it_is_a": "singlet"}}, "breaking": {"a_threshold_is": "The least energy that an electron has to bring, for two parts at rest in their lowest forms. An ion can appear later than that, since no barrier or rate of breaking is calculated, and attachment happens only at the molecule's resonances, which aren't calculated either. A negative threshold means that the step gives out energy. To break a bond into neutrals or an ion pair, an electron usually has to excite the molecule first, which can take several eV more than the energy given. Only the breaks that are listed were calculated, and another, such as one within a ligand or the loss of H2 or HX, may need less.", "breaks": [{"parts": [{"species": "Rh(CO)", "name": "carbonylrhodium", "spins": {"Rh(CO)": "doublet", "Rh(CO)⁺": "triplet", "Rh(CO)⁻": "singlet"}, "in_ωB97M-V_eV": {"adiabatic ionisation energy": 7.68, "adiabatic electron affinity": 0.85}}, {"species": "EtCp", "name": "ethylcyclopentadienyl radical", "spins": {"EtCp": "doublet", "EtCp⁺": "triplet", "EtCp⁻": "singlet"}, "in_ωB97M-V_eV": {"adiabatic ionisation energy": 7.92, "adiabatic electron affinity": 1.67}}], "thresholds": [{"bond dissociation energy at 0 K": "Rh(EtCp)(CO) → Rh(CO) + EtCp", "eV": {"ωB97M-V": 2.86, "PBE0-D3(BJ)": 2.93, "r²SCAN-D4": 3.06, "B2GP-PLYP-D3(BJ)": 3.26}, "agreement": "They agree on its sign, and span 0.40 eV (14% of ωB97M-V's).", "of_which_eV": {"zero-point": -0.12, "spin–orbit": -0.07}}, {"dissociative ionisation": "e⁻ + Rh(EtCp)(CO) → Rh(CO)⁺ + EtCp + 2 e⁻", "eV": {"ωB97M-V": 10.55, "PBE0-D3(BJ)": 10.72, "r²SCAN-D4": 11.01, "B2GP-PLYP-D3(BJ)": 11.24}, "agreement": "They agree on its sign, and span 0.69 eV (7% of ωB97M-V's).", "of_which_eV": {"zero-point": -0.12, "spin–orbit": -0.05}, "dissociation_energy_of_Rh(EtCp)(CO)⁺_into_these_in_ωB97M-V_eV": 4.0}, {"dissociative ionisation": "e⁻ + Rh(EtCp)(CO) → Rh(CO) + EtCp⁺ + 2 e⁻", "eV": {"ωB97M-V": 10.79, "PBE0-D3(BJ)": 10.75, "r²SCAN-D4": 10.82, "B2GP-PLYP-D3(BJ)": 11.07}, "agreement": "They agree on its sign, and span 0.32 eV (3% of ωB97M-V's).", "of_which_eV": {"zero-point": -0.09, "spin–orbit": -0.07}, "dissociation_energy_of_Rh(EtCp)(CO)⁺_into_these_in_ωB97M-V_eV": 4.25}, {"dissociative attachment": "e⁻ + Rh(EtCp)(CO) → Rh(CO)⁻ + EtCp", "eV": {"ωB97M-V": 2.01, "PBE0-D3(BJ)": 1.76, "r²SCAN-D4": 1.65, "B2GP-PLYP-D3(BJ)": 1.68}, "agreement": "They agree on its sign, and span 0.36 eV (18% of ωB97M-V's).", "of_which_eV": {"zero-point": -0.11, "spin–orbit": 0.02}, "dissociation_energy_of_Rh(EtCp)(CO)⁻_into_these_in_ωB97M-V_eV": 3.41}, {"dissociative attachment": "e⁻ + Rh(EtCp)(CO) → Rh(CO) + EtCp⁻", "eV": {"ωB97M-V": 1.2, "PBE0-D3(BJ)": 1.32, "r²SCAN-D4": 1.49, "B2GP-PLYP-D3(BJ)": 1.53}, "agreement": "They agree on its sign, and span 0.33 eV (28% of ωB97M-V's).", "of_which_eV": {"zero-point": -0.14, "spin–orbit": -0.07}, "dissociation_energy_of_Rh(EtCp)(CO)⁻_into_these_in_ωB97M-V_eV": 2.59}, {"ion pair": "e⁻ + Rh(EtCp)(CO) → Rh(CO)⁺ + EtCp⁻ + e⁻", "eV": {"ωB97M-V": 8.88, "PBE0-D3(BJ)": 9.11, "r²SCAN-D4": 9.43, "B2GP-PLYP-D3(BJ)": 9.51}, "agreement": "They agree on its sign, and span 0.63 eV (7% of ωB97M-V's).", "of_which_eV": {"zero-point": -0.14, "spin–orbit": -0.05}}]}, {"parts": [{"species": "Rh(EtCp)", "name": "(ethylcyclopentadienyl)rhodium", "spins": {"Rh(EtCp)": "triplet", "Rh(EtCp)⁺": "doublet", "Rh(EtCp)⁻": "quartet"}, "in_ωB97M-V_eV": {"adiabatic ionisation energy": 6.28, "adiabatic electron affinity": 0.52}}, {"species": "CO", "name": "carbon monoxide", "spins": {"CO": "singlet", "CO⁺": "doublet"}, "in_ωB97M-V_eV": {"adiabatic ionisation energy": 14.21}, "notes": ["No form of CO⁻ was found that holds its electron and lies less than 1 eV above CO, in ωB97X-D3(BJ) and without zero-point energy."]}], "thresholds": [{"bond dissociation energy at 0 K": "Rh(EtCp)(CO) → Rh(EtCp) + CO", "eV": {"ωB97M-V": 1.79, "PBE0-D3(BJ)": 2.12, "r²SCAN-D4": 2.43, "B2GP-PLYP-D3(BJ)": 2.42}, "agreement": "They agree on its sign, and span 0.64 eV (36% of ωB97M-V's).", "of_which_eV": {"zero-point": -0.09, "spin–orbit": 0.0}}, {"dissociative ionisation": "e⁻ + Rh(EtCp)(CO) → Rh(EtCp)⁺ + CO + 2 e⁻", "eV": {"ωB97M-V": 8.07, "PBE0-D3(BJ)": 8.36, "r²SCAN-D4": 8.6, "B2GP-PLYP-D3(BJ)": 8.55}, "agreement": "They agree on its sign, and span 0.53 eV (7% of ωB97M-V's).", "of_which_eV": {"zero-point": -0.08, "spin–orbit": 0.0}, "dissociation_energy_of_Rh(EtCp)(CO)⁺_into_these_in_ωB97M-V_eV": 1.53}, {"dissociative ionisation": "e⁻ + Rh(EtCp)(CO) → Rh(EtCp) + CO⁺ + 2 e⁻", "eV": {"ωB97M-V": 16.0, "PBE0-D3(BJ)": 16.1, "r²SCAN-D4": 16.26, "B2GP-PLYP-D3(BJ)": 16.45}, "agreement": "They agree on its sign, and span 0.45 eV (3% of ωB97M-V's).", "of_which_eV": {"zero-point": -0.09, "spin–orbit": 0.0}, "dissociation_energy_of_Rh(EtCp)(CO)⁺_into_these_in_ωB97M-V_eV": 9.46}, {"dissociative attachment": "e⁻ + Rh(EtCp)(CO) → Rh(EtCp)⁻ + CO", "eV": {"ωB97M-V": 1.27, "PBE0-D3(BJ)": 1.49, "r²SCAN-D4": 1.64, "B2GP-PLYP-D3(BJ)": 1.8}, "agreement": "They agree on its sign, and span 0.53 eV (42% of ωB97M-V's).", "of_which_eV": {"zero-point": -0.13, "spin–orbit": -0.01}, "dissociation_energy_of_Rh(EtCp)(CO)⁻_into_these_in_ωB97M-V_eV": 2.66}, {"ion pair": "e⁻ + Rh(EtCp)(CO) → Rh(EtCp)⁻ + CO⁺ + e⁻", "eV": {"ωB97M-V": 15.48, "PBE0-D3(BJ)": 15.47, "r²SCAN-D4": 15.48, "B2GP-PLYP-D3(BJ)": 15.82}, "agreement": "They agree on its sign, and span 0.35 eV (2% of ωB97M-V's).", "of_which_eV": {"zero-point": -0.12, "spin–orbit": -0.01}}]}], "notes": ["In ωB97M-V the lowest dissociative ionisation here is e⁻ + Rh(EtCp)(CO) → Rh(EtCp)⁺ + CO + 2 e⁻, at 8.07 eV. It's the lowest in the other methods too.", "In ωB97M-V the lowest dissociative attachment here is e⁻ + Rh(EtCp)(CO) → Rh(CO) + EtCp⁻, at 1.20 eV. It's the lowest in the other methods too."]}, "structures": [{"species": "Rh(EtCp)(CO)", "spin": "singlet", "spins_relaxed": ["singlet", "triplet"], "electronic_energies_of_other_low_spins_over_this_one_eV": {"triplet": {"ωB97M-V": 0.13, "PBE0-D3(BJ)": 0.06, "r²SCAN-D4": 0.02, "B2GP-PLYP-D3(BJ)": 0.33}}, "in_ωB97X-D3(BJ)": {"parts": [{"part": "Rh", "count": 1, "Hirshfeld_charge_e": 0.21}, {"part": "EtCp", "count": 1, "distances_Å": {"Rh–C": [2.112, 2.248, 2.27, 2.279, 2.316]}, "Hirshfeld_charge_e": -0.08}, {"part": "CO", "count": 1, "distances_Å": {"Rh–C": 1.846}, "Hirshfeld_charge_e": -0.13}], "angles_degrees": {"C–Rh–EtCp": [136]}, "zero_point_energy_eV": 4.046, "atoms_Å": "Rh 0.000 0.000 0.000; C -0.078 -1.249 1.867; C -0.139 -2.015 0.619; C -1.258 -2.956 0.260; C -1.342 -3.315 -1.222; C 1.165 -1.948 -0.007; C 1.912 -1.006 0.726; C 1.166 -0.611 1.906; H -0.875 -1.185 2.606; H -1.121 -3.877 0.856; H -2.208 -2.513 0.599; H -1.478 -2.415 -1.841; H -2.188 -3.993 -1.410; H -0.427 -3.824 -1.565; H 1.481 -2.475 -0.905; H 2.919 -0.663 0.482; H 1.517 0.078 2.674; C -1.614 0.240 -0.863; O -2.624 0.375 -1.399"}}, {"species": "Rh(EtCp)(CO)⁺", "spin": "doublet", "⟨S²⟩_in_ωB97M-V": 0.76, "spins_relaxed": ["doublet", "quartet"], "starts_relaxed": {"by the learned potential": 32, "by DFT": 4}, "in_ωB97X-D3(BJ)": {"parts": [{"part": "Rh", "count": 1, "Hirshfeld_charge_e": 0.46, "Hirshfeld_spin": 0.66}, {"part": "EtCp", "count": 1, "distances_Å": {"Rh–C": [2.146, 2.154, 2.196, 2.231, 2.248]}, "Hirshfeld_charge_e": 0.43, "Hirshfeld_spin": 0.28}, {"part": "CO", "count": 1, "distances_Å": {"Rh–C": 1.962}, "Hirshfeld_charge_e": 0.11, "Hirshfeld_spin": 0.06}], "angles_degrees": {"C–Rh–EtCp": [129]}, "zero_point_energy_eV": 4.076, "atoms_Å": "Rh 0.000 0.000 0.000; C -0.280 -1.104 1.829; C -0.304 -2.015 0.673; C -1.455 -2.899 0.297; C -1.518 -3.271 -1.182; C 1.001 -1.992 0.094; C 1.770 -1.021 0.805; C 1.013 -0.548 1.930; H -1.114 -0.937 2.512; H -1.357 -3.810 0.913; H -2.391 -2.420 0.626; H -1.603 -2.375 -1.820; H -2.394 -3.905 -1.377; H -0.628 -3.834 -1.500; H 1.324 -2.550 -0.784; H 2.796 -0.731 0.569; H 1.348 0.181 2.669; C -1.852 0.416 -0.495; O -2.945 0.573 -0.726"}}, {"species": "Rh(EtCp)(CO)⁻", "spin": "doublet", "⟨S²⟩_in_ωB97M-V": 0.75, "spins_relaxed": ["doublet", "quartet"], "starts_relaxed": {"by the learned potential": 28, "by DFT": 4}, "in_ωB97X-D3(BJ)": {"parts": [{"part": "Rh", "count": 1, "Hirshfeld_charge_e": 0.03, "Hirshfeld_spin": 0.76}, {"part": "EtCp", "count": 1, "distances_Å": {"Rh–C": [2.331, 2.336, 2.344, 2.363, 2.372]}, "Hirshfeld_charge_e": -0.62, "Hirshfeld_spin": 0.13}, {"part": "CO", "count": 1, "distances_Å": {"Rh–C": 1.803}, "Hirshfeld_charge_e": -0.41, "Hirshfeld_spin": 0.11}], "angles_degrees": {"C–Rh–EtCp": [151]}, "zero_point_energy_eV": 3.994, "atoms_Å": "Rh 0.000 0.000 0.000; C 0.515 -1.049 2.017; C 0.554 -2.046 0.984; C -0.305 -3.281 0.896; C -1.791 -3.031 1.161; C 1.625 -1.712 0.107; C 2.217 -0.497 0.577; C 1.561 -0.109 1.782; H -0.176 -1.032 2.860; H -0.182 -3.716 -0.110; H 0.067 -4.043 1.609; H -1.951 -2.614 2.169; H -2.376 -3.965 1.086; H -2.184 -2.299 0.439; H 1.928 -2.283 -0.773; H 3.059 0.021 0.115; H 1.798 0.760 2.396; C -1.683 0.468 -0.449; O -2.790 0.752 -0.725"}}], "notes_on_the_results": {"doubts": ["ωB97M-V lies 0.33 eV outside the other functionals' range for Rh(EtCp)(CO) → Rh(EtCp) + CO, so the main value is unsure. In smaller compounds of transition metals where it did so, CCSD(T) usually lay towards the others.", "The triplet of Rh(EtCp)(CO) lies too close to its singlet to be sure of its spin.", "The methods disagree on the spin of EtCp⁺: the singlet is lower in ωB97M-V, by up to 0.08 eV. The relaxed EtCp⁺ is taken as the triplet in every method.", "In ωB97M-V, Rh(EtCp)(CO) at the anion's structure is a mixture of spins (⟨S²⟩ is 0.57, against 0.00 for a pure singlet), and no energy is corrected for that.", "The run of Rh(EtCp)(CO) at the anion's structure with spin–orbit coupling didn't converge in its own spin, so its values lack that shift."]}, "run_times": ["ωB97X-D3(BJ) relaxations of a neutral species, with its vibrations, and its single points in four functionals and with spin–orbit coupling, and its ions at that structure, its Hartree–Fock orbitals and its dipole in small fields, in PySCF (19 atoms): 1,472 s on 16 vCPUs (AMD EPYC).", "search over the ions' shapes, conformers and spins, with the learned potential OrbMol-v2, 4 runs (3 to 19 atoms): 18 to 136 s each on 4 vCPUs (AMD EPYC).", "ωB97X-D3(BJ) relaxations of a cation, with its vibrations, and its single points in four functionals and with spin–orbit coupling, in PySCF (19 atoms): 965 s on 16 vCPUs (AMD EPYC).", "ωB97X-D3(BJ) relaxations of an anion, with its vibrations, and its single points in four functionals and with spin–orbit coupling, in PySCF (19 atoms): 1,388 s on 16 vCPUs (Intel Xeon).", "search over shapes, conformers and spins, with the learned potential OrbMol-v2 (3 atoms): 13 s on 4 vCPUs (AMD EPYC).", "ωB97X-D3(BJ) relaxations of a neutral species, with its vibrations, and its single points in four functionals and with spin–orbit coupling, and its ions at that structure, its Hartree–Fock orbitals and its dipole in small fields, in PySCF, 2 runs (2 to 3 atoms): 21 to 331 s each on 4 vCPUs (AMD EPYC).", "ωB97X-D3(BJ) relaxations of a cation, with its vibrations, and its single points in four functionals and with spin–orbit coupling, in PySCF, 2 runs (2 to 3 atoms): 26 to 246 s each on 4 vCPUs (AMD EPYC).", "ωB97X-D3(BJ) relaxations of an anion, with its vibrations, and its single points in four functionals and with spin–orbit coupling, in PySCF (3 atoms): 273 s on 4 vCPUs (AMD EPYC).", "ωB97X-D3(BJ) relaxations of a neutral species, with its vibrations, and its single points in four functionals and with spin–orbit coupling, and its ions at that structure, its Hartree–Fock orbitals and its dipole in small fields, in PySCF, 2 runs (16 to 17 atoms): 939 to 2,021 s each on 8 vCPUs (AMD EPYC).", "ωB97X-D3(BJ) relaxations of a cation, with its vibrations, and its single points in four functionals and with spin–orbit coupling, in PySCF, 2 runs (16 to 17 atoms): 622 to 876 s each on 8 vCPUs (AMD EPYC).", "ωB97X-D3(BJ) relaxations of an anion, with its vibrations, and its single points in four functionals and with spin–orbit coupling, in PySCF, 2 runs (16 to 17 atoms): 391 to 2,226 s each on 8 vCPUs (AMD EPYC, Intel Xeon).", "ωB97X-D3(BJ) relaxations of an anion, in PySCF (2 atoms): 14 s on 4 vCPUs (AMD EPYC).", "a repeat of a neutral's Hartree–Fock orbitals, in PySCF (19 atoms): 21 s on 16 vCPUs (AMD EPYC).", "a repeat of two charges' ωB97M-V single points, for the orbital between them, in PySCF (19 atoms): 229 s on 16 vCPUs (AMD EPYC)."]}